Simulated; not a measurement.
{"formula": "CdAl2Se4", "space_group": "I-4", "property": "electronic permittivity and Born charges", "method": {"name": "HSE06 perturbation theory, with the ions held, on the structure from r²SCAN+rVV10", "program": "dft", "known_error": "In our tests of HSE06 on 19 crystals without moments, the electronic permittivity was typically 2% from the measured one, and at worst 35% too low."}, "notes": ["The indices and the reflectance, at normal incidence, hold well below the gap and above the vibrations, and the polarisability is by Clausius and Mossotti's relation. A single permittivity is a mean over directions, and the single index and the reflectance follow from the mean electronic permittivity. The principal indices are listed lowest first, and the birefringence is their spread.", "Tensors have x along a and y in the plane of a and b, and a Born tensor is that of the atom at its site's listed position, with a row for each direction of the field. An element's sites are numbered in the structure's order.", "The structure's stability wasn't tested in HSE06.", "The remaining notes are on the crystal's structure and ground state.", "The gap in r²SCAN+rVV10 is typically 20 to 30% too narrow, by our tests."], "caution": "The crystal's structure or ground state is in some doubt; see the notes after the results.", "values": {"electronic_permittivity": 5.51, "refractive_index": 2.35, "principal_refractive_indices": [2.335, 2.354, 2.354], "birefringence": 0.019, "reflectance_below_the_gap": 0.162, "electronic_polarisability_Å3_per_formula_unit": 25.6, "electronic_permittivity_tensor": [[5.54, 0, 0], [0, 5.54, 0], [0, 0, 5.45]], "born_charges_e": [{"site": "Cd", "mean": 2.22, "tensor": [[2.34, 0.23, 0], [-0.23, 2.34, 0], [0, 0, 1.97]]}, {"site": "Al1", "mean": 2.53, "tensor": [[2.56, -0.49, 0], [0.49, 2.56, 0], [0, 0, 2.46]]}, {"site": "Al2", "mean": 2.47, "tensor": [[2.32, 0.05, 0], [-0.05, 2.32, 0], [0, 0, 2.75]]}, {"site": "Se", "mean": -1.8, "tensor": [[-1.68, -0.32, -0.26], [-0.42, -1.93, 0.54], [-0.38, 0.51, -1.8]]}]}, "structure": {"cell": {"a": 5.774, "c": 10.72}, "sites": [["Cd", "2a", 0, 0, 0], ["Al", "2b", 0, 0, 0.5], ["Al", "2c", 0, 0.5, 0.25], ["Se", "8g", 0.2343, 0.228, 0.3623]], "relaxed_in": "r²SCAN+rVV10", "starting_structure": "a measured one from the Crystallography Open Database"}, "ground_state": {"method": "r²SCAN+rVV10", "program": "dft", "energy_above_hull_meV_per_atom": 0, "magnetic_order": "none"}, "notes_on_the_results": {"notes": ["The remaining notes are on the crystal's structure and ground state.", "Learned potentials relaxed some other structures of this formula and put them higher, and DFT didn't calculate them, so one may still be lower."]}, "run_times": {"this_property": ["HSE06 single point (7 atoms, 3×3×3 k-mesh): 8 s on 16 vCPUs (AMD EPYC).", "HSE06 DFPT permittivity and Born charges with their ground state (7 atoms, 3×3×3 k-mesh, further k-points of its own for the field's response): 2.1 min on 16 vCPUs (AMD EPYC).", "Together these used 36 vCPU-minutes."]}}